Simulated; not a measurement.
{"formula": "Mg30ZnTiO32", "space_group": "P4/mmm", "property": "electric field gradients and quadrupole couplings", "method": {"name": "r²SCAN+U (U = 1.4 eV on Ti)", "program": "dft", "known_error": "In our tests on 74 crystals, none a known magnet or with a U, 83 quadrupole couplings lay typically 10% from the measured ones, but small ones can be far off, and in four salts with nearly degenerate d orbitals Fe's Mössbauer splittings were mostly 1.6 to 3 times too large."}, "notes": ["The gradients are for atoms at rest. Vzz is the tensor's principal value of largest size. A coupling is the size of eQVzz/h, for the isotope's tabulated quadrupole moment Q (Stone, IAEA, INDC(NDS)-0833, 2021). A site's number counts its element's sites in the structure's order.", "The remaining notes are on the crystal's structure and ground state.", "In our tests on oxides, the gap in r²SCAN with a U missed measured ones by 0.5 eV on average, and was about as often too wide as too narrow.", "r²SCAN+U can choose the wrong magnetic order, or give one to a crystal that really has none."], "caution": "Some of these results are doubtful; see the notes after them.", "structure": {"cell": {"a": 8.432, "c": 8.435}, "sites": [["Mg", "1a", 0, 0, 0], ["Mg", "1c", 0.5, 0.5, 0], ["Mg", "2e", 0, 0.5, 0.5], ["Mg", "2f", 0, 0.5, 0], ["Mg", "4j", 0.2499, 0.2499, 0], ["Mg", "4k", 0.2487, 0.2487, 0.5], ["Mg", "8s", 0.2498, 0, 0.2499], ["Mg", "8t", 0.2488, 0.5, 0.2489], ["Zn", "1b", 0, 0, 0.5], ["Ti", "1d", 0.5, 0.5, 0.5], ["O", "2g", 0, 0, 0.2468], ["O", "2h", 0.5, 0.5, 0.2427], ["O", "4i", 0, 0.5, 0.2489], ["O", "4l", 0.2499, 0, 0], ["O", "4m", 0.2519, 0, 0.5], ["O", "4n", 0.2491, 0.5, 0], ["O", "4o", 0.2432, 0.5, 0.5], ["O", "8r", 0.2499, 0.2499, 0.2503]], "relaxed_in": "r²SCAN+U (U = 1.4 eV on Ti)", "starting_structure": "a calculated one from the Materials Project"}, "values": {"sites": {"Mg1": {"Vzz_1e21_V_per_m2": -0.162, "asymmetry": 0.0, "isotope": "25Mg", "quadrupole_coupling_size_MHz": 0.778, "highest_NQR_line_MHz": 0.233}, "Mg2": {"Vzz_1e21_V_per_m2": -0.81, "asymmetry": 0.02, "isotope": "25Mg", "quadrupole_coupling_size_MHz": 3.87, "highest_NQR_line_MHz": 1.16}, "Mg3": {"Vzz_1e21_V_per_m2": -0.7, "asymmetry": 0.28, "isotope": "25Mg", "quadrupole_coupling_size_MHz": 3.37, "highest_NQR_line_MHz": 0.995}, "Mg4": {"Vzz_1e21_V_per_m2": 0.114, "asymmetry": 0.15, "isotope": "25Mg", "quadrupole_coupling_size_MHz": 0.549, "highest_NQR_line_MHz": 0.164}, "Mg5": {"Vzz_1e21_V_per_m2": 0.069, "asymmetry": 0.37, "isotope": "25Mg", "quadrupole_coupling_size_MHz": 0.331, "highest_NQR_line_MHz": 0.097}, "Mg6": {"Vzz_1e21_V_per_m2": 0.186, "asymmetry": 0.11, "isotope": "25Mg", "quadrupole_coupling_size_MHz": 0.894, "highest_NQR_line_MHz": 0.268}, "Mg7": {"Vzz_1e21_V_per_m2": 0.056, "asymmetry": 0.13, "isotope": "25Mg", "quadrupole_coupling_size_MHz": 0.271, "highest_NQR_line_MHz": 0.081}, "Mg8": {"Vzz_1e21_V_per_m2": -0.105, "asymmetry": 0.85, "isotope": "25Mg", "quadrupole_coupling_size_MHz": 0.505, "highest_NQR_line_MHz": 0.137}, "Zn": {"Vzz_1e21_V_per_m2": 0.41, "asymmetry": 0.08, "Vzz_axis": "along c (towards a neighbouring O)", "isotope": "67Zn", "quadrupole_coupling_size_MHz": 1.22, "highest_NQR_line_MHz": 0.366}, "Ti": {"Vzz_1e21_V_per_m2": 5.78, "asymmetry": 0.13, "isotope": "49Ti", "quadrupole_coupling_size_MHz": 34.5, "highest_NQR_line_MHz": 7.39}, "O1": {"Vzz_1e21_V_per_m2": 1.67, "asymmetry": 0.01, "isotope": "17O", "quadrupole_coupling_size_MHz": 1.03, "highest_NQR_line_MHz": 0.31}, "O2": {"Vzz_1e21_V_per_m2": -0.45, "asymmetry": 0.98, "isotope": "17O", "quadrupole_coupling_size_MHz": 0.277, "highest_NQR_line_MHz": 0.073}, "O3": {"Vzz_1e21_V_per_m2": 0.165, "asymmetry": 0.5, "isotope": "17O", "quadrupole_coupling_size_MHz": 0.102, "highest_NQR_line_MHz": 0.029}, "O4": {"Vzz_1e21_V_per_m2": -0.093, "asymmetry": 0.44, "isotope": "17O", "quadrupole_coupling_size_MHz": 0.058, "highest_NQR_line_MHz": 0.017}, "O5": {"Vzz_1e21_V_per_m2": 1.75, "asymmetry": 0.15, "isotope": "17O", "quadrupole_coupling_size_MHz": 1.08, "highest_NQR_line_MHz": 0.323}, "O6": {"Vzz_1e21_V_per_m2": 0.194, "asymmetry": 0.49, "isotope": "17O", "quadrupole_coupling_size_MHz": 0.12, "highest_NQR_line_MHz": 0.035}, "O7": {"Vzz_1e21_V_per_m2": 0.5, "asymmetry": 0.96, "isotope": "17O", "quadrupole_coupling_size_MHz": 0.311, "highest_NQR_line_MHz": 0.083}, "O8": {"Vzz_1e21_V_per_m2": 0.084, "asymmetry": 0.93, "isotope": "17O", "quadrupole_coupling_size_MHz": 0.052, "highest_NQR_line_MHz": 0.014}}}, "ground_state": {"method": "r²SCAN+U", "program": "dft", "energy_above_hull_meV_per_atom": 39, "magnetic_order": "ferromagnetic", "kind_of_order_is_decided_in_this_method": false}, "notes_on_the_results": {"notes": ["The gradients are those of the magnetic state, whose order, uneven filling of the orbitals or slight distortion can give a site a gradient or an asymmetry that the structure's symmetry forbids. Where it makes a site's atoms differ, the largest is given. Vzz runs from −0.10 to +0.10 at Mg8 and from −0.06 to +0.08 at O8. An NQR line leaves out the hyperfine field of that order, which would split it.", "Where the asymmetry is near 1, Vzz's sign and axis say little.", "The remaining notes are on the crystal's structure and ground state.", "The magnetic order is undecided, since the lowest states are too close to rank with confidence. The spins lie 8.4 Å or more apart and hardly couple, so they would be paramagnetic at all but the lowest temperatures.", "The electrons with a U may settle in several states, and this is the lowest that a search found in this cell."]}, "run_times": {"this_property": ["r²SCAN+U single point with electric field gradients (64 atoms, 96 k-points, spin-polarised): 3.1 min on 16 vCPUs (Intel Xeon)."]}}